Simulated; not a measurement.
{"formula": "Sr2BiAlS5", "space_group": "Cmc2_1", "property": "spin–orbit splittings at the band edges", "method": {"name": "r²SCAN with spin–orbit coupling", "program": "dft", "known_error": "In our tests on 11 semiconductors with no atom heavier than tellurium, r²SCAN's split-off energies were typically 5% under the measured ones (in Carrier and Wei, arXiv:cond-mat/0403409), while its gaps are usually too narrow, and its spin splittings have had only one test against measurement (Sakano et al., arXiv:1205.3005)."}, "notes": ["The bands, and so the gap, were made self-consistent with spin–orbit coupling, with no atom moved.", "Coordinates of k are in the reciprocal axes of the conventional cell.", "The remaining notes are on the crystal's structure and ground state.", "Without spin–orbit coupling, the gap in r²SCAN of a compound of Pb, Bi or Po can be far wider than the real one, as it is in PbTe and Bi₂Te₃.", "With spin–orbit coupling a gap in r²SCAN is usually too narrow, so it needn't be nearer the real one than the gap without."], "structure": {"cell": {"a": 3.971, "b": 17.741, "c": 12.581}, "sites": [["Sr", "4a", 0, 0.1115, 0], ["Sr", "4a", 0, 0.1262, 0.3504], ["Bi", "4a", 0, 0.2032, 0.646], ["Al", "4a", 0, 0.4505, 0.263], ["S", "4a", 0, 0.0245, 0.6716], ["S", "4a", 0, 0.2867, 0.9951], ["S", "4a", 0, 0.3271, 0.31], ["S", "4a", 0, 0.3484, 0.6729], ["S", "4a", 0, 0.4919, 0.9184]], "relaxed_in": "r²SCAN", "starting_structure": "a calculated one from the Alexandria database"}, "values": {"r²SCAN_gap_without_the_coupling_eV": 2.46, "r²SCAN_gap_with_the_coupling_eV": 1.91, "valence_top_at": "near k = (0.21, 0.96, 0)", "conduction_bottom_at": "near k = (0, 0.92, 0)", "valence_spin_splitting_meV": 4, "conduction_spin_splitting_meV": 16, "conduction_spin_splitting_coefficient_α_eV_Å": 0.29}, "ground_state": {"method": "r²SCAN", "program": "dft", "energy_above_hull_meV_per_atom": 12, "magnetic_order": "none"}, "notes_on_the_results": {"notes": ["Without the coupling, neither edge is a threefold level that lies clear of the other bands, so no split-off energy is given.", "Spins at the valence edge: the band's two branches lie 3.9 meV apart. The edge is a valley away from the k-points at which time reversal makes them meet, so it has no linear coefficient.", "Spins at the conduction edge: the band's two branches lie 16 meV apart. The edge lies 0.030 Å⁻¹ from the zone-boundary point k = (0, 1, 0), where time reversal makes them meet, and 6.1 meV lower than the band there. Near that point they part by 2αk, with a linear coefficient α of 0.29 eV Å along [0 1 0], 0.06 along [1 0 0], and next to nothing at right angles to both. The spins keep mostly to one axis, along [1 0 0]. Their component along it makes up 98% of their squared length, with each direction of k weighted by its splitting squared. Rashba's pattern makes up 65% of the spins' squared length, with the same weights."]}, "run_times": {"this_property": ["r²SCAN+SOC single point with band energies (18 atoms, 24 k-points, with a search for the band edges over many further k-points): 78 s on 16 vCPUs (AMD EPYC)."]}}